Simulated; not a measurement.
{"material": "La on ZnTe(001)", "family": "semiconductors under one contact", "design": {"semiconductor": "ZnTe", "face": "(001)", "contact": "La"}, "name": "La on ZnTe(001)", "semiconductor": "ZnTe", "semiconductor_face": "(001)", "contact": "La", "contact_structure": "fcc", "contact_space_group": "Fm-3m", "spin": "none, so any magnetic order is left out", "terminating_element": null, "segregated_element": null, "method": "Periodic cells of alternating semiconductor and contact, each with two interfaces and its own orientation of the contact, which takes the strain. The learned potential PET-MAD chose each cell's endings and arrangement. Our DFT code then relaxed all but the semiconductor's middle in r²SCAN (PAW, 480 eV). A barrier joins r²SCAN's Fermi level to the bulk's HSE06 band edges through the electrostatic potential in that middle, with spin–orbit coupling in the valence edge. It and the interface energy are means of the cell's two interfaces. The interface energy is against the bulk semiconductor and the strained contact, whose strain energy is the learned potential's, at the chemical potentials given, which are in the middle of any range that is left free, and against the pure element for any added atoms. That with no reservoir has each cell at the potentials that favour it least, of those that the two crystals allow. A relaxation has settled once its forces are under 0.12 eV/Å and the next step promises under 0.03 eV, or once they are under 0.35 eV/Å and two steps have gained under 0.03 eV.", "check_against_measurements": {"summary": "The calculated electron barriers were compared with 84 published values, for cleanly laid metals and a few silicides on 16 semiconductors, and their difference between two semiconductors under one contact was 0.42 eV off (root mean square), or 0.38 eV without two partly finished cases. Diamond, SiC, GaN and ZnO were then set aside, as their barriers had been 0.6 to 1.2 eV off in separate checks of changing the contact, and on the other eleven it was 0.30 eV off, against 0.58 eV for predicting none, with barriers that were 0.16 eV too low on average, and nearly 0.4 eV on ZnS, ZnTe and CdTe. The difference between two contacts on one III–V crystal was worse than predicting none, and so was that between two nitrides or other such compounds on Si or Ge. On Ge, counting a later comparison, six of the seven contacts that were calculated under 0.35 eV measure 0.49 to 0.60. The ordered alloys, InAs, GaSb, AlSb, AlP, BP, BAs, BeTe, CdSe, the polar faces of CdS, compound contacts on any of these but Si and Ge, hole barriers, interface energies and the effect of changing the face are unchecked.", "properties": {"electron barrier": {"bar": "missed, with an error in a change of 0.42 eV, against a bar of 0.40 and 1.50 for predicting no change, once two partly finished cases are counted", "least_change_taken_as_resolved": "0.45 eV"}}, "failed": {"a barrier's change between two contacts on one III–V crystal": "an error in a change of 0.22 eV, against a bar of 0.40 and 0.17 for predicting no change", "a barrier's change between two nitrides or other such compounds on Si or Ge": "an error in a change of 0.36 eV, against a bar of 0.40 and 0.26 for predicting no change"}}, "notes": ["every interface is clean and at 0 K; the search lets the outer 3 to 4 Å of each crystal mix, which for a reactive metal can take up most or all of the contact, as that may be only 11 Å thick", "the search is short and can miss the lowest arrangement, and the barriers have no image lowering or band bending", "the k-mesh is shifted to leave out the zone's centre, so states at a band's very edge aren't sampled; a negative barrier means that the Fermi level lies in the band, and its size is rough", "VASP supplied the band edges' small steps from the k-mesh to the true extrema, and the spin–orbit shift"], "caution": "Some of these results are doubtful; see the notes after them.", "electron_barrier_eV": 0.25, "hole_barrier_eV": 1.71, "hse06_band_gap_eV": 1.96, "interface_energy_J_per_m2": -3.18, "interface_energy_with_no_reservoir_J_per_m2": -2.82, "values_are": "means over the cells", "cells_without_a_result": 0, "barrier_standard_error_eV": 0.1, "barrier_standard_error_is": "from the 0.14 eV by which such a contact's cells usually scatter", "chemical_potentials_against_the_elements_eV": {"Zn": -0.57, "Te": -0.57, "La": 0.0}, "cells": [{"contact_face": "(100)", "contact_strains_percent": [3.5, 3.5], "area_angstrom2": 74.8, "formula": "La28Te37Zn32", "electron_barrier_eV": 0.29, "hole_barrier_eV": 1.66, "interface_energy_J_per_m2": -3.16, "rough_electron_barriers_at_the_semiconductors_upper_and_lower_faces_from_the_field_in_its_middle_eV": [0.17, 0.42], "k_mesh": [4, 4, 1], "largest_force_eV_per_angstrom": 0.048, "relaxation_settled": true, "thickest_mixed_layer_angstrom": 8.0, "contact_atoms": 28, "contact_atoms_over_3.6_angstrom_from_the_semiconductors": 0, "structure_from_the_learned_potential": {"lattice_angstrom": [[8.647, 0.0, 0.0], [0.0, 8.647, 0.0], [0.634, 1.336, 39.451]], "species": ["Zn", "Te", "La", "Zn", "La", "La", "La", "Te", "La", "Te", "Te", "Te", "Zn", "La", "La", "La", "La", "Zn", "Te", "Te", "Te", "Zn", "Zn", "Zn", "Zn", "Te", "Te", "Te", "Te", "Zn", "Zn", "Zn", "Zn", "Te", "Te", "Te", "Te", "Zn", "Zn", "Zn", "Zn", "Te", "Te", "Te", "Te", "Zn", "Zn", "Zn", "Zn", "Te", "Te", "Te", "Te", "Zn", "Zn", "Zn", "Zn", "Te", "Te", "Te", "Te", "Zn", "Zn", "Zn", "Zn", "Te", "Te", "Te", "Te", "La", "La", "Zn", "Te", "La", "La", "Te", "Zn", "Te", "La", "Te", "Zn", "Zn", "La", "La", "La", "La", "Te", "La", "La", "La", "La", "La", "La", "La", "La", "La", "La"], "cartesian_positions_angstrom": [[5.28, -0.028, -18.436], [6.127, 3.872, -16.766], [7.284, 0.695, -16.067], [1.199, -0.888, -16.88], [2.863, 2.264, -16.129], [9.064, 5.111, -15.626], [4.282, 6.796, -16.111], [8.955, 2.212, -13.762], [6.091, 3.71, -13.525], [3.091, 4.884, -13.84], [6.976, 6.791, -13.92], [4.423, 0.749, -13.842], [6.738, 0.654, -12.386], [-0.066, 2.17, -10.513], [-0.087, 6.592, -11.159], [4.363, 6.742, -11.536], [4.291, 2.086, -10.7], [6.478, -0.099, -10.103], [6.342, 4.496, -10.247], [2.183, 4.482, -10.022], [2.128, 8.542, -10.084], [8.289, 8.507, -8.509], [4.596, 8.484, -8.599], [0.018, 4.42, -8.315], [4.271, 4.4, -8.293], [4.326, 6.524, -6.849], [4.318, 2.106, -7.0], [-0.003, 6.519, -6.83], [0.002, 2.129, -6.966], [6.486, 2.162, -5.35], [6.486, 6.486, -5.35], [2.162, 2.162, -5.35], [2.162, 6.486, -5.35], [6.486, 4.324, -3.822], [6.486, 8.647, -3.822], [2.162, 4.324, -3.822], [2.162, 8.647, -3.822], [0.0, 0.0, -2.293], [0.0, 4.324, -2.293], [4.324, 0.0, -2.293], [4.324, 4.324, -2.293], [0.0, 2.162, -0.764], [0.0, 6.486, -0.764], [4.324, 2.162, -0.764], [4.324, 6.486, -0.764], [2.162, 6.486, 0.764], [2.162, 2.162, 0.764], [6.486, 6.486, 0.764], [6.486, 2.162, 0.764], [2.162, 8.647, 2.293], [2.162, 4.324, 2.293], [6.486, 8.647, 2.293], [6.486, 4.324, 2.293], [4.324, 4.324, 3.822], [4.324, 0.0, 3.822], [8.647, 4.324, 3.822], [8.647, 0.0, 3.822], [4.324, 6.486, 5.35], [4.324, 2.162, 5.35], [8.647, 6.486, 5.35], [8.647, 2.162, 5.35], [6.489, 2.178, 6.819], [6.501, 6.485, 6.834], [2.156, 2.164, 6.834], [2.148, 6.481, 6.851], [2.138, 0.011, 8.454], [2.192, 4.303, 8.477], [6.461, 4.31, 8.48], [6.494, 0.027, 8.453], [4.37, 6.553, 9.729], [4.311, 2.112, 9.791], [4.02, 0.537, 12.612], [2.023, 6.382, 11.8], [8.619, 4.116, 10.88], [8.612, 8.641, 10.958], [6.583, 6.35, 12.138], [2.002, 1.871, 12.052], [6.526, 2.071, 12.332], [4.101, 6.508, 14.259], [2.976, 3.53, 14.099], [1.534, 8.372, 13.828], [3.541, 0.87, 15.203], [5.889, 3.442, 15.395], [8.978, 5.535, 14.407], [8.799, 2.146, 14.699], [6.74, 8.374, 14.802], [4.636, 6.034, 17.369], [7.997, 5.72, 17.745], [2.577, 3.539, 17.334], [8.118, 1.887, 18.325], [5.296, 0.486, 17.993], [1.618, 7.833, 17.106], [2.926, 6.661, 20.236], [9.273, 4.107, 20.619], [5.518, 4.158, 19.895], [2.889, 1.574, 20.148], [8.049, -0.906, 20.708]]}, "structure_relaxed_in_r2scan": {"lattice_angstrom": [[8.647, 0.0, 0.0], [0.0, 8.647, 0.0], [0.481, 1.424, 39.652]], "species": ["Zn", "Te", "La", "Zn", "La", "La", "La", "Te", "La", "Te", "Te", "Te", "Zn", "La", "La", "La", "La", "Zn", "Te", "Te", "Te", "Zn", "Zn", "Zn", "Zn", "Te", "Te", "Te", "Te", "Zn", "Zn", "Zn", "Zn", "Te", "Te", "Te", "Te", "Zn", "Zn", "Zn", "Zn", "Te", "Te", "Te", "Te", "Zn", "Zn", "Zn", "Zn", "Te", "Te", "Te", "Te", "Zn", "Zn", "Zn", "Zn", "Te", "Te", "Te", "Te", "Zn", "Zn", "Zn", "Zn", "Te", "Te", "Te", "Te", "La", "La", "Zn", "Te", "La", "La", "Te", "Zn", "Te", "La", "Te", "Zn", "Zn", "La", "La", "La", "La", "Te", "La", "La", "La", "La", "La", "La", "La", "La", "La", "La"], "cartesian_positions_angstrom": [[5.375, -0.065, -18.513], [6.105, 3.824, -16.854], [7.269, 0.648, -16.07], [1.135, -0.881, -17.003], [2.835, 2.214, -16.234], [9.048, 5.017, -15.781], [4.299, 6.755, -16.229], [8.95, 2.166, -13.758], [6.07, 3.661, -13.59], [3.068, 4.836, -13.971], [7.044, 6.727, -13.907], [4.373, 0.688, -13.881], [6.675, 0.695, -12.391], [-0.12, 2.283, -10.52], [-0.174, 6.54, -11.04], [4.269, 6.706, -11.622], [4.221, 2.023, -10.834], [6.406, -0.185, -10.137], [6.153, 4.441, -10.426], [2.26, 4.48, -10.03], [2.062, 8.528, -9.991], [8.098, 8.572, -8.417], [4.623, 8.542, -8.543], [-0.154, 4.461, -8.418], [4.295, 4.368, -8.317], [4.339, 6.517, -6.856], [4.312, 2.116, -6.939], [-0.002, 6.526, -6.824], [-0.007, 2.16, -6.926], [6.486, 2.162, -5.35], [6.486, 6.486, -5.35], [2.162, 2.162, -5.35], [2.162, 6.486, -5.35], [6.486, 4.324, -3.822], [6.486, 8.647, -3.822], [2.162, 4.324, -3.822], [2.162, 8.647, -3.822], [0.0, 0.0, -2.293], [0.0, 4.324, -2.293], [4.324, 0.0, -2.293], [4.324, 4.324, -2.293], [0.0, 2.162, -0.764], [0.0, 6.486, -0.764], [4.324, 2.162, -0.764], [4.324, 6.486, -0.764], [2.162, 6.486, 0.764], [2.162, 2.162, 0.764], [6.486, 6.486, 0.764], [6.486, 2.162, 0.764], [2.162, 8.647, 2.293], [2.162, 4.324, 2.293], [6.486, 8.647, 2.293], [6.486, 4.324, 2.293], [4.324, 4.324, 3.822], [4.324, 0.0, 3.822], [8.647, 4.324, 3.822], [8.647, 0.0, 3.822], [4.324, 6.486, 5.35], [4.324, 2.162, 5.35], [8.647, 6.486, 5.35], [8.647, 2.162, 5.35], [6.482, 2.213, 6.853], [6.496, 6.496, 6.87], [2.156, 2.162, 6.884], [2.161, 6.484, 6.902], [2.132, 0.002, 8.474], [2.194, 4.304, 8.484], [6.475, 4.332, 8.487], [6.507, 0.048, 8.431], [4.435, 6.635, 9.896], [4.316, 2.104, 9.884], [4.116, 0.34, 12.494], [2.002, 6.286, 11.806], [8.631, 3.96, 10.902], [8.566, 8.541, 11.007], [6.569, 6.165, 12.265], [2.037, 1.732, 12.034], [6.488, 1.98, 12.354], [4.011, 6.422, 14.349], [2.925, 3.437, 14.032], [1.566, 8.383, 13.821], [3.66, 0.841, 15.128], [5.814, 3.473, 15.471], [8.992, 5.528, 14.472], [8.773, 2.094, 14.623], [6.806, 8.218, 14.972], [4.626, 6.114, 17.499], [7.888, 5.524, 17.805], [2.574, 3.648, 17.308], [8.17, 1.932, 18.531], [5.206, 0.599, 18.081], [1.616, 7.916, 17.106], [2.778, 6.708, 20.341], [9.14, 4.2, 20.748], [5.427, 4.158, 19.998], [2.844, 1.574, 20.292], [7.868, -0.894, 20.747]]}}, {"contact_face": "(111)", "contact_strains_percent": [-1.8, -5.5], "area_angstrom2": 56.1, "formula": "La25Te29Zn24", "electron_barrier_eV": 0.21, "hole_barrier_eV": 1.75, "interface_energy_J_per_m2": -3.19, "k_mesh": [6, 4, 1], "largest_force_eV_per_angstrom": 0.119, "relaxation_settled": true, "thickest_mixed_layer_angstrom": 5.7, "contact_atoms": 25, "contact_atoms_over_3.6_angstrom_from_the_semiconductors": 5, "structure_from_the_learned_potential": {"lattice_angstrom": [[4.324, 4.324, 0.0], [-8.647, 4.324, 0.0], [-3.026, 0.811, 43.0]], "species": ["Te", "Te", "Te", "La", "La", "La", "Zn", "Te", "Zn", "Zn", "La", "La", "Te", "Te", "Te", "Zn", "Zn", "Zn", "Te", "Te", "Te", "Zn", "Zn", "Zn", "Te", "Te", "Te", "Zn", "Zn", "Zn", "Te", "Te", "Te", "Zn", "Zn", "Zn", "Te", "Te", "Te", "Zn", "Zn", "Zn", "Te", "Te", "Te", "Zn", "Zn", "Zn", "Te", "Te", "Te", "La", "La", "Zn", "Zn", "Te", "Zn", "La", "La", "La", "Te", "Te", "Te", "La", "La", "La", "La", "La", "La", "La", "La", "La", "La", "La", "La", "La", "La", "La"], "cartesian_positions_angstrom": [[4.176, 4.327, -16.82], [-0.25, 4.375, -16.571], [-4.547, 4.299, -16.304], [1.947, 2.284, -15.296], [-2.464, 6.483, -15.134], [-2.235, 2.082, -15.111], [-0.105, 4.277, -13.704], [-4.329, 8.585, -13.421], [-2.487, 4.274, -12.823], [-4.291, 2.392, -12.852], [-0.11, 2.281, -11.3], [-4.22, 6.416, -11.139], [2.167, 4.346, -10.067], [-6.504, 4.34, -10.043], [-2.151, 4.328, -9.922], [0.063, 4.404, -8.396], [-4.364, 4.232, -8.39], [-0.02, 0.017, -8.371], [-4.322, 6.462, -6.928], [-0.001, 2.195, -6.915], [-0.001, 6.482, -6.848], [-2.162, 2.162, -5.35], [-2.162, 6.486, -5.35], [2.162, 2.162, -5.35], [-2.162, 4.324, -3.822], [-6.486, 4.324, -3.822], [2.162, 4.324, -3.822], [0.0, 0.0, -2.293], [0.0, 4.324, -2.293], [-4.324, 4.324, -2.293], [0.0, 2.162, -0.764], [0.0, 6.486, -0.764], [-4.324, 6.486, -0.764], [-2.162, 6.486, 0.764], [2.162, 2.162, 0.764], [-2.162, 2.162, 0.764], [-6.486, 4.324, 2.293], [2.162, 4.324, 2.293], [-2.162, 4.324, 2.293], [0.0, 4.324, 3.822], [-4.324, 4.324, 3.822], [0.0, 0.0, 3.822], [0.0, 6.486, 5.35], [-4.324, 6.486, 5.35], [0.0, 2.162, 5.35], [2.108, 2.124, 6.84], [-2.116, 2.233, 6.843], [-2.155, 6.466, 6.836], [2.162, 4.345, 8.375], [-2.161, 4.331, 8.526], [-6.467, 4.307, 8.506], [-4.393, 6.6, 9.601], [0.089, 6.371, 9.763], [2.098, 4.008, 11.263], [0.227, 2.204, 11.3], [-2.237, 6.471, 11.923], [-2.214, 2.065, 12.133], [-0.093, 4.25, 13.553], [-4.333, 8.335, 13.571], [-4.255, 4.059, 13.79], [-6.496, 6.247, 14.682], [-2.129, 1.908, 14.976], [-2.142, 6.198, 15.379], [-7.335, 4.556, 17.359], [-4.338, 5.789, 17.703], [-1.372, 3.704, 17.63], [2.036, 4.001, 17.36], [0.063, 6.672, 17.689], [-0.59, 1.344, 20.522], [-5.796, 6.415, 20.414], [-3.11, 4.119, 21.038], [0.638, 4.706, 20.957], [-2.149, 7.324, 20.61], [-2.478, 2.658, 23.686], [0.96, 2.824, 23.948], [-5.493, 4.844, 23.996], [-1.245, 5.7, 23.928], [-4.269, 7.879, 23.861]]}, "structure_relaxed_in_r2scan": {"lattice_angstrom": [[4.324, 4.324, 0.0], [-8.647, 4.324, 0.0], [-3.486, 0.716, 43.147]], "species": ["Te", "Te", "Te", "La", "La", "La", "Zn", "Te", "Zn", "Zn", "La", "La", "Te", "Te", "Te", "Zn", "Zn", "Zn", "Te", "Te", "Te", "Zn", "Zn", "Zn", "Te", "Te", "Te", "Zn", "Zn", "Zn", "Te", "Te", "Te", "Zn", "Zn", "Zn", "Te", "Te", "Te", "Zn", "Zn", "Zn", "Te", "Te", "Te", "Zn", "Zn", "Zn", "Te", "Te", "Te", "La", "La", "Zn", "Zn", "Te", "Zn", "La", "La", "La", "Te", "Te", "Te", "La", "La", "La", "La", "La", "La", "La", "La", "La", "La", "La", "La", "La", "La", "La"], "cartesian_positions_angstrom": [[4.216, 4.203, -16.866], [-0.146, 4.299, -16.658], [-4.43, 4.266, -16.429], [2.026, 2.184, -15.286], [-2.334, 6.424, -15.168], [-2.161, 2.007, -15.244], [-0.062, 4.227, -13.83], [-4.262, 8.541, -13.493], [-2.547, 4.27, -12.915], [-4.051, 2.232, -12.937], [-0.163, 2.29, -11.488], [-4.176, 6.395, -11.227], [2.178, 4.327, -10.067], [-6.529, 4.372, -10.007], [-2.152, 4.314, -9.923], [0.054, 4.395, -8.428], [-4.359, 4.225, -8.406], [-0.042, 0.018, -8.376], [-4.322, 6.46, -6.902], [-0.006, 2.195, -6.89], [0.0, 6.472, -6.843], [-2.162, 2.162, -5.35], [-2.162, 6.486, -5.35], [2.162, 2.162, -5.35], [-2.162, 4.324, -3.822], [-6.486, 4.324, -3.822], [2.162, 4.324, -3.822], [0.0, 0.0, -2.293], [0.0, 4.324, -2.293], [-4.324, 4.324, -2.293], [0.0, 2.162, -0.764], [0.0, 6.486, -0.764], [-4.324, 6.486, -0.764], [-2.162, 6.486, 0.764], [2.162, 2.162, 0.764], [-2.162, 2.162, 0.764], [-6.486, 4.324, 2.293], [2.162, 4.324, 2.293], [-2.162, 4.324, 2.293], [0.0, 4.324, 3.822], [-4.324, 4.324, 3.822], [0.0, 0.0, 3.822], [0.0, 6.486, 5.35], [-4.324, 6.486, 5.35], [0.0, 2.162, 5.35], [2.098, 2.141, 6.883], [-2.112, 2.206, 6.889], [-2.149, 6.451, 6.857], [2.166, 4.335, 8.421], [-2.148, 4.34, 8.526], [-6.434, 4.288, 8.489], [-4.366, 6.629, 9.704], [0.112, 6.348, 9.93], [2.154, 3.948, 11.364], [0.212, 2.33, 11.426], [-2.237, 6.472, 12.015], [-2.194, 2.097, 12.215], [-0.097, 4.324, 13.691], [-4.319, 8.444, 13.643], [-4.242, 4.166, 13.738], [-6.471, 6.353, 14.83], [-2.162, 1.997, 15.032], [-2.126, 6.356, 15.433], [-7.361, 4.813, 17.634], [-4.3, 5.924, 17.673], [-1.374, 3.7, 17.713], [2.031, 4.118, 17.55], [-0.068, 6.832, 17.82], [-0.794, 1.278, 20.652], [-5.968, 6.494, 20.646], [-3.446, 3.994, 20.93], [0.164, 4.722, 20.898], [-2.465, 7.377, 20.767], [-2.814, 2.332, 23.773], [0.618, 2.692, 23.933], [-5.762, 4.59, 23.961], [-1.631, 5.486, 23.92], [-4.57, 7.763, 23.931]]}}], "notes_on_the_results": {"notes": ["in cells 1 and 2 the two interfaces together are rich in the semiconductor's anions, as the search could choose among a face's endings and add atoms; a real contact with fewer to draw on could have another barrier", "in cell 1 none of the contact's atoms is clear of the semiconductor's, so the Fermi level is the reacted layer's, which needn't be a metal", "at electron barriers under 0.19 eV the Fermi level is inside r²SCAN's own conduction band, whose electrons may hold the barrier up", "in all of its cells the two crystals have mixed, so the interface isn't abrupt: the barrier there is that of the mixed layer found, and not of the contact's own crystal and face, and the interface energy includes the heat of that reaction, as far as this thin cell and short search let it go", "the search could add or remove atoms at the chemical potentials given, as if from a reservoir, and the interface energy includes what that gained; had the two crystals been their only source, with pure elements left over, the same cells would give −2.82 J/m², or less if those elements reacted in turn", "in cell 1 the thin contact has sheared, changed its structure or lost its order, as most atoms in its middle have left its crystal's sites, and the interface energy includes what that gained", "the calculated gap is 0.2 to 0.4 eV narrower than the measured one"]}, "run_times": ["structure search with the learned potential PET-MAD, 2 runs (78 to 97 atoms): 387 to 481 s each on 16 vCPUs (Intel Xeon).", "r²SCAN relaxation in our DFT code, 2 runs (78 to 97 atoms): 248 to 374 s each on 16 vCPUs (AMD EPYC, Intel Xeon).", "r²SCAN single point in our DFT code (97 atoms): 832 s on 16 vCPUs (AMD EPYC).", "r²SCAN single point in our DFT code (78 atoms): 290 s on 16 vCPUs (Intel Xeon)."]}